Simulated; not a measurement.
{"formula": "KHF2", "space_group": "I4/mcm", "property": "relaxed structure and ground state", "method": {"name": "r²SCAN", "program": "dft", "in_general": "The crystal is relaxed with density functional theory in a plane-wave PAW code, using r²SCAN, a meta-GGA functional, with spin. DFT starts from a learned potential's guess (PET-MAD or PET-OMat) where that lies near the starting structure, and from the starting structure too where the guess goes far. A few collinear magnetic orders are tried wherever a moment survives, and the relaxation keeps the starting symmetry unless such an order lowers it. All this is at 0 K, for perfectly ordered crystals, without zero-point energy, spin–orbit coupling, a Hubbard U or long-range dispersion forces."}, "structure": {"cell": {"a": 5.613, "c": 6.732}, "sites": [["K", "4a", 0, 0, 0.25], ["H", "4d", 0, 0.5, 0], ["F", "8h", 0.1434, 0.6434, 0]], "relaxed_in": "r²SCAN", "starting_structure": "a measured one from the Crystallography Open Database", "before_relaxation": {"space_group": "I4/mcm", "cell": {"a": 5.67, "c": 6.81}, "sites": [["K", "4a", 0, 0, 0.25], ["H", "4d", 0, 0.5, 0], ["F", "8h", 0.1408, 0.6408, 0]]}}, "values": {"volume_Å3_per_atom": 13.26, "density_g_per_cm3": 2.45, "formation_energy_eV_per_atom": -2.428, "cohesive_energy_eV_per_atom": 3.66, "band_gap_eV": 7.99, "least_direct_gap_eV": 8.05, "magnetic_order": "none"}, "measured": ["Measured at an unlisted temperature: a = 5.670 Å and c = 6.810 Å (Peterson and Levy, The Journal of Chemical Physics, 1952; COD 1009029). The relaxed volume is 3.1% smaller. In the measured cell, the relaxed fractional coordinates put every atom within 0.03 Å of its measured place."], "notes_on_the_results": {"notes": ["Relaxed KHF₂: space group I4/mcm, 8 atoms in the primitive cell, 13.26 Å³ per atom, 2.45 g/cm³", "Neighbours: K has 8 F at 2.74 Å [KF₈ square antiprism]. H has 2 F at 1.14 Å (180° apart). F has 1 H at 1.14 Å and 4 K at 2.74 Å. The shortest K–K distance is 3.37 Å.", "Formation energy: −2.428 eV per atom, from bcc K (space group Im-3m), H₂ molecules and F₂ molecules.", "Cohesive energy: 3.66 eV per atom, from free atoms. The elements' own are K 0.85, H 2.34, F 0.88.", "Magnetism: no moments survive from a start with parallel spins.", "Band gap (r²SCAN): 7.99 eV, indirect, from the zone-boundary point k = (0, 0, 1) to Γ. The least direct gap is 8.05 eV, at Γ. Here k is in the reciprocal axes of the conventional cell."]}, "run_times": {"this_calculation": ["r²SCAN single point, 2 runs (8 atoms): 3 s (7×7×7 k-mesh) and 6 s (5×5×5 k-mesh, spin-polarised) on 4 vCPUs (AMD EPYC).", "r²SCAN relaxation (8 atoms, 5×5×5 k-mesh, 3 steps): 3 s on 4 vCPUs (AMD EPYC).", "r²SCAN single point with band energies, 2 runs (8 atoms, 5×5×5 k-mesh): 1 s (bands at 6 k-points) and 5 s (bands at 60 k-points) on 4 vCPUs.", "Together these used 72 vCPU-seconds."]}}